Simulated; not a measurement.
{"property": "binding energies and charge levels of a defect pair", "host": "SiGe, ordered as zinc blende (the real alloy is random)", "formula": "SiGe", "space_group": "F-43m", "defect": "an interstitial H next to an interstitial O", "symbol": "H_i–O_i", "method": "The defects' values and the gaps are calculated by DFT, and not measured. The main ones are the hybrid HSE06's, with r²SCAN's beside them where those were obtained. The program is the DFT code, a plane-wave PAW code, at 420 eV, with one mean-value k-point in each supercell. In every functional the cell is held at r²SCAN's lattice, and the host's sites and the distances between them are r²SCAN's. At each charge r²SCAN relaxed many starts in the small cell (sites, bonds made or broken, spins and random moves), and the best of those in the main cell. HSE06 then relaxed the best few at the charges that might be stable, with further starts where a carrier might settle on one atom. In the main cell the lowest states' energies add r²SCAN's change from that k-point to a 2×2×2 mesh. Charged cells have Kumagai and Oba's correction (Phys. Rev. B 89, 195205), by our own code, with the static permittivity. Band edges are the perfect crystal's in the same functional, a hybrid's from a coarse mesh plus r²SCAN's change to a fine one, and they aren't shifted to the measured gap. As a check of the size, r²SCAN's lowest structures were relaxed again in the large cell. There is no spin–orbit coupling, dispersion term or vibrational energy. Each run's spin is collinear and fixed. Open shells with no net spin were tried only on dangling bonds in a covalent crystal, or where some moments had turned over by themselves. Holes on separate anions were mostly tried only with parallel spins, so their net spin is undecided.", "known_error": "Against 60 measured levels of pairs, most of them in Si and none a deep one in an oxide, this method's HSE06 missed by 0.09 eV on average and by at most 0.42, so close levels or spins may be in the wrong order, and 14 of the 60 came out metastable or at or beyond a band's edge. Against 18 measured binding energies HSE06 missed by 0.21 eV on average and by at most 0.74, nearly always binding too strongly. Other functionals' values weren't checked against measurements. Levels in wide-gap oxides and nitrides are probably less sure, since they move with the share of exact exchange. The large cell moved about 95% of r²SCAN's levels and bindings by 0.09 eV or less, though it tends to move a layered host's further. Searching 61 defects again, with three times the random moves, found a lower state in HSE06 for 5 of them, by 0.2 to 0.5 eV, and at 7 of 183 stable charges.", "definitions": "The two parts are nearest neighbours of their kinds of site, and an interstitial lies beside its partner or on an atom beside it. A binding energy is the separate parts' energy less the pair's, so it's positive where they attract. At a fixed charge the parts share it in the cheapest way that their counted states allow, which may leave a hole (h⁺) or an electron (e⁻) to the crystal. At a given Fermi level each has its own stable charge, and electrons come and go at that level. A neutral defect is the lowest of its neutral state and its charged ones with their carriers given to the crystal, at the band's edge or self-trapped. Each charge has the lowest sites, shape and spin that were found for it, so a level may join states on unlike sites. Levels are thermodynamic. Stable charges, structures and unlabelled values are HSE06's. A level at or just beyond an edge is of a localised state, and may lie inside the real gap, above all where HSE06's is too narrow. Another functional's values are for the same charges, from its own valence band, and may lie outside its own gap. They're left out where no such state was obtained in it, or its lowest isn't counted. A state isn't counted if a carrier has over 30% of its weight spread on the far half of the atoms, so shallow, hydrogen-like levels are missing, and such a donor or acceptor shows as charged across the gap. Nor is one in which the host breaks down at an extreme charge, by joining its anions with more holes than the parts bring or by further atoms leaving their sites, though most that have a milder charge's shape do count, as do most pairs with v_O at +2. Such states weren't searched in full. A state's energy is its cell's less the perfect cell's, with its electrons exchanged at the valence band's top and no reservoir for its atoms. Its nearest atoms are in Å from its middle. An atom's moment is the spin in its share of the cell, which can be a neighbour's dangling bond's. A small v is a vacancy.", "notes_with_values_in_HSE06_unless_they_name_another_method": [], "band_gap_eV": {"HSE06": 1.1, "r2SCAN": 0.77}, "binding_energies": {"at_fixed_charge": [{"reaction": "H_i(+1) + O_i(0) → H_i–O_i(+1)", "binding_eV": {"HSE06": 0.59, "r2SCAN": 0.44, "r2SCAN_in_the_large_cell": 0.44}}, {"reaction": "H_i(-1) + O_i(0) → H_i–O_i(-1)", "binding_eV": {"HSE06": 0.23, "r2SCAN": 0.26, "r2SCAN_in_the_large_cell": 0.26}}], "by_fermi_level_in_HSE06": [{"fermi_level": "the valence band's top", "reaction": "H_i(+1) + O_i(0) → H_i–O_i(+1)", "binding_eV": {"HSE06": 0.59}}, {"fermi_level": "mid-gap", "reaction": "H_i(-1) + O_i(0) → H_i–O_i(+1) + 2 e⁻", "binding_eV": {"HSE06": 0.48}}, {"fermi_level": "the conduction band's bottom", "reaction": "H_i(-1) + O_i(0) → H_i–O_i(-1)", "binding_eV": {"HSE06": 0.23}}], "between_neutral_defects_in_HSE06": {"binding_eV": {"HSE06": 0.51}, "with_their_carriers_in_the_crystal": []}}, "stable_charges_in_HSE06": [1, -1], "charge_transition_levels": [{"transition": "(+1/-1)", "above_valence_band_eV": {"HSE06": 0.67, "r2SCAN": 0.38, "r2SCAN_in_the_large_cell": 0.38}, "below_conduction_band_in_HSE06_eV": 0.42}], "levels_of_metastable_charges_between": [{"transition": "(+1/0)", "above_valence_band_eV": {"HSE06": 0.88, "r2SCAN": 0.53}, "below_conduction_band_in_HSE06_eV": 0.21}, {"transition": "(0/-1)", "above_valence_band_eV": {"HSE06": 0.46, "r2SCAN": 0.24}, "below_conduction_band_in_HSE06_eV": 0.63}], "parts_alone": {"H_i": {"stable_charges_in_HSE06": [1, -1], "charge_transition_levels": [{"transition": "(+1/-1)", "above_valence_band_eV": {"HSE06": 0.49, "r2SCAN": 0.29, "r2SCAN_in_the_large_cell": 0.29}, "below_conduction_band_in_HSE06_eV": 0.6}], "levels_of_metastable_charges_between": [{"transition": "(+1/0)", "above_valence_band_eV": {"HSE06": 0.8, "r2SCAN": 0.55, "r2SCAN_in_the_large_cell": 0.52}, "below_conduction_band_in_HSE06_eV": 0.3}, {"transition": "(0/-1)", "above_valence_band_eV": {"HSE06": 0.19, "r2SCAN": 0.03, "r2SCAN_in_the_large_cell": 0.06}, "below_conduction_band_in_HSE06_eV": 0.91}]}, "O_i": {"stable_charges_in_HSE06": [0], "charge_transition_levels": []}}, "states": [{"method": "HSE06, with r²SCAN's change to the finer mesh in its energy", "charge": 1, "stable_for_fermi_levels_eV": [0.0, 0.67], "net_spin_μB": 0, "structure": "One O lies between the sites, with 1 H at 0.97 Å, 1 Si at 1.73 Å and 1 Ge at 1.94 Å. One H lies between the sites, with 1 O at 0.97 Å, 2 Si at 2.24 to 2.63 Å and 3 Ge at 2.37 to 2.67 Å. Those two atoms are 0.97 Å apart. Of the host's other atoms, these have drawn apart: Ge–Si from 2.40 to 3.51 Å.", "energy_eV": {"HSE06": -581.989}, "of_which_Kumagai_Oba_correction_eV": 0.12, "nearest_atoms": ["O 0.36 -0.01 -0.32", "H -0.36 0.01 0.32", "Si 1.69 0.89 0.32", "Ge -0.29 -1.15 -1.74", "Ge 0.13 2.19 1.57", "Si -1.47 -2.35 -0.04", "Ge -2.69 -0.79 1.36", "Si -1.28 0.62 2.78", "Si -1.43 0.59 -2.89", "Ge 2.94 -0.77 1.48"], "next_state_found": {"method": "HSE06, with r²SCAN's change to the finer mesh in its energy", "higher_by_eV": {"HSE06": 0.15}, "net_spin_μB": 0, "structure": "One H lies between the sites, with 1 Si at 1.57 Å and 1 Ge at 1.74 Å. One O lies between the sites, with 1 Si at 1.60 Å and 1 Ge at 1.82 Å. Those two atoms are 2.41 Å apart."}}, {"method": "HSE06, with r²SCAN's change to the finer mesh in its energy", "charge": 0, "stable_for_fermi_levels_eV": null, "net_spin_μB": 1, "structure": "One H lies between the sites, with 1 Si at 1.52 Å. One O lies between the sites, with 1 Si at 1.63 Å and 1 Ge at 1.83 Å. Those two atoms are 2.46 Å apart. Of the host's other atoms, these have drawn apart: Ge–Si from 2.40 to 3.13 Å. Its largest moments, in μB, are 0.46 on Ge.", "energy_eV": {"HSE06": -581.107}, "of_which_Kumagai_Oba_correction_eV": 0}, {"method": "HSE06, with r²SCAN's change to the finer mesh in its energy", "charge": -1, "stable_for_fermi_levels_eV": [0.67, 1.1], "net_spin_μB": 0, "structure": "One O lies between the sites, with 1 Si at 1.64 Å and 1 Ge at 1.80 Å. One H lies between the sites, with 1 Si at 1.60 Å. Those two atoms are 2.35 Å apart.", "energy_eV": {"HSE06": -580.643}, "of_which_Kumagai_Oba_correction_eV": 0.071, "nearest_atoms": ["O -1.04 0.37 0.39", "H 1.04 -0.37 -0.39", "Si 0.53 0.69 0.69", "Ge -1.55 -0.84 -0.84", "Si 0.25 -1.94 -1.94", "Ge -0.93 2.19 2.20", "Ge 1.71 2.30 -0.57", "Ge 1.71 -0.57 2.30", "Si 3.02 0.85 -1.96", "Si 3.02 -1.96 0.85", "Si -2.69 -2.11 0.79", "Ge 1.62 -0.55 -3.33", "Si -2.69 0.79 -2.11", "Ge 1.62 -3.34 -0.55", "Ge 4.38 -0.57 -0.56"], "next_state_found": {"method": "HSE06", "higher_by_eV": {"HSE06": 0.28}, "net_spin_μB": 0, "structure": "One H lies between the sites, with 1 Ge at 1.55 Å. One O lies between the sites, with 2 Si at 1.67 to 1.78 Å. Those two atoms are 3.57 Å apart. Of the host's other atoms, these have drawn apart: Ge–Si from 2.40 to 3.45 Å."}}], "search": {"charges_tried": [-3, -2, -1, 0, 1, 2, 3], "r2SCAN_relaxations_in_the_small_cell": 438, "r2SCAN_relaxations_in_the_main_cell": 44, "HSE06_relaxations": 15}, "host_crystal": {"lattice": "relaxed in r²SCAN", "primitive_cell_Å": ["2.7725 -2.7725 0.0000", "-2.7725 0.0000 -2.7724", "2.7725 2.7725 0.0000"], "atoms_Å": ["Ge 2.7725 2.7725 0.0000", "Si 1.3863 -1.3863 -1.3862"], "static_permittivity_in_r2SCAN_xx_yy_zz": [13.0, 13.0, 13.0], "supercells": {"small": {"atoms": 64, "nearest_image_Å": 11.1}, "main": {"atoms": 216, "nearest_image_Å": 16.6, "matrix": [[3, 6, 3], [3, 0, 3], [3, 0, -3]], "k_point": [0.23, -0.23, -0.25]}, "large": {"atoms": 512, "nearest_image_Å": 22.2}}}, "run_times": ["search of many r²SCAN relaxations, four at a time, in the small cell, 12 runs (65 to 66 atoms): 734 to 2,127 s each on 16 vCPUs (AMD EPYC, Intel Xeon).", "r²SCAN relaxation, in the main cell, 45 runs: 5 to 16 s each on one H100.", "HSE06 band edges, in the primitive cell (2 atoms): 12 s on 32 vCPUs (AMD EPYC).", "r²SCAN band edges, in the primitive cell, 2 runs (2 atoms): 7 to 19 s each on 32 vCPUs (AMD EPYC).", "HSE06 relaxation, in the main cell, 16 runs: 10 to 33 s each on one H100.", "r²SCAN single point, in the main cell on 2×2×2 k-points, 23 runs: 7 to 14 s each on one H100.", "r²SCAN single point, in the main cell, 8 runs: 4 to 6 s each on one H100.", "r²SCAN relaxation, in the large cell, 3 runs: 13 to 20 s each on one H100."]}